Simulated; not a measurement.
{"formula": "MgBe2As2", "space_group": "P-3m1", "property": "band gap", "method": {"name": "HSE06, without phonons or spin–orbit coupling, but for the values that name the coupling", "program": "dft"}, "notes": ["The change that spin–orbit coupling makes to the gap is from HSE06 made self-consistent with it.", "In our tests on 16 gaps under 4 eV, HSE06 with the coupling was 0.2 eV narrower than measured on average, and it can be 1 eV narrower in an ionic crystal."], "values": {"band_gap_eV": 0.96, "gap_type": "indirect", "valence_top_at": "Γ", "conduction_bottom_at": "K", "least_direct_gap_eV": 3.14, "least_direct_gap_at": "Γ", "band_gap_with_spin_orbit_eV": 0.84, "least_direct_gap_with_spin_orbit_eV": 3.03}, "structure": {"cell": {"a": 3.779, "c": 6.416}, "sites": [["Mg", "1a", 0, 0, 0], ["Be", "2d", "1/3", "2/3", 0.375], ["As", "2d", "1/3", "2/3", 0.7362]], "relaxed_in": "r²SCAN", "starting_structure": "a calculated one from the Materials Project"}, "ground_state": {"method": "r²SCAN", "program": "dft", "energy_above_hull_meV_per_atom": 0, "band_gap_eV": 0.86, "magnetic_order": "none"}, "notes_on_the_results": {"on_the_method": {"known_error": "In our tests on 27 semiconductors to which it gave under 1 eV, HSE06 missed the measured gap by 0.2 eV on average."}}, "run_times": {"this_property": ["HSE06 single point with band energies (5 atoms, 240 k-points, bands at 3 k-points): 9 s on 16 vCPUs (AMD EPYC).", "r²SCAN+SOC single point with band energies (5 atoms, 196 k-points, with a search for the band edges over many further k-points): 6 s on 16 vCPUs (Intel Xeon).", "HSE06+SOC single point (5 atoms, 240 k-points): 37 s on 16 vCPUs (AMD EPYC).", "Together these used 14 vCPU-minutes."]}}